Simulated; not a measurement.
{"formula": "Ba3InP3", "space_group": "Cmce", "property": "relaxed structure and formation energy", "method": {"name": "r²SCAN+rVV10", "program": "dft"}, "notes": ["A learned potential took the relaxation's first steps, and DFT finished it. No distortion of lower symmetry was looked for, except any that an order of spins or orbitals brings, so the crystal may be unstable against one.", "The hull is built from a list of measured and predicted phases of these elements, in the same method. Most of those were relaxed by a learned potential and then loosely by DFT, which in a few left the potential's cell as it was.", "A label such as Ba1 counts that element's sites, in the structure's order.", "The formation energy is relative to bcc Ba, fcc In and black P (measured enthalpies usually start from red P or else from white P, which lies higher)."], "caution": "Some of these results are doubtful; see the notes after them.", "structure": {"cell": {"a": 19.836, "b": 6.886, "c": 13.158}, "sites": [["Ba", "8f", 0, 0.1681, 0.152], ["Ba", "16g", 0.1771, 0.1801, 0.8686], ["In", "8d", 0.4136, 0, 0], ["P", "8f", 0, 0.2128, 0.3998], ["P", "16g", 0.1593, 0.2054, 0.6215]], "relaxed_in": "r²SCAN+rVV10", "before_relaxation": {"source": "a guess, made by putting other elements into another crystal's structure, and relaxing or resizing it with learned potentials", "space_group": "Cmce", "cell": {"a": 19.885, "b": 6.915, "c": 13.193}, "sites": [["Ba", "8f", 0, 0.1657, 0.152], ["Ba", "16g", 0.1777, 0.1799, 0.869], ["In", "8d", 0.4139, 0, 0], ["P", "8f", 0, 0.2109, 0.4005], ["P", "16g", 0.1588, 0.2016, 0.622]]}}, "values": {"formation_energy_eV_per_atom": -1.135, "energy_above_hull_meV_per_atom": 27, "cohesive_energy_eV_per_atom": 3.99, "band_gap_eV": 0.89, "gap_is_direct": true, "least_direct_gap_eV": 0.89, "density_g_per_cm3": 4.58, "volume_Å3_per_atom": 32.09, "magnetic_order": "none", "dimensions_of_bonding": 3, "is_polar": false, "nearest_neighbours_Å": {"In–P": 2.58, "Ba–P": 3.21}, "neighbours": {"Ba1": "6 P at 3.21 to 3.81 Å and 2 In at 3.49 Å [BaP₆ octahedron, uneven bonds, angles 66 to 108°]", "Ba2": "6 P at 3.25 to 3.64 Å and 1 In at 3.33 Å [BaP₆ octahedron, uneven bonds, angles 72 to 100°]", "In": "4 P (2 at 2.58 and 2 at 2.61 Å) and 2 Ba at 3.33 Å [InP₄ tetrahedron, angles 98 to 112°]", "P1": "2 In at 2.61 Å (82° apart) and 6 Ba at 3.21 to 3.81 Å", "P2": "1 In at 2.58 Å and 6 Ba at 3.25 to 3.64 Å"}, "shortest_distances_of_other_pairs_Å": {"In–In": 3.43}, "lowest_mixture_of_other_formulas": [{"formula": "Ba5P4", "space_group": "Cmce", "share_of_atoms": 0.429, "formation_energy_eV_per_atom": -1.291, "structure_is_from": "the Materials Project"}, {"formula": "Ba3In2P4", "space_group": "C2/c", "share_of_atoms": 0.429, "formation_energy_eV_per_atom": -1.027, "structure_is_from": "the Materials Project"}, {"formula": "BaInP", "space_group": "Pnma", "share_of_atoms": 0.143, "formation_energy_eV_per_atom": -0.967, "structure_is_from": "Alexandria"}], "energy_above_that_mixture_meV_per_atom": -3}, "notes_on_the_results": {"notes": ["Through its 6 P, Ba1 shares faces with 2 In, edges with 12 Ba, and corners with 6 Ba (Ba–P–Ba 157 to 172°) and 4 In. Through its 6 P, Ba2 shares a face with 1 In, edges with 12 Ba, and corners with 6 Ba (Ba–P–Ba 153 to 168°) and 4 In. Through its 4 P, In shares faces with 4 Ba, an edge with 1 In, and corners with 12 Ba.", "The crystal lies 27 meV per atom above another structure of this formula, one built by analogy with a form of Ba₃InAs₃, in space group Pnma. That structure has a formation energy of −1.162 eV per atom and 31.2 Å³ per atom, and is listed with 28 atoms in its primitive cell. On its own mesh of k-points, that structure's gap is 0.8 eV in r²SCAN+rVV10 (a full calculation, which looks between those k-points, may find it up to 1 eV narrower, or closed).", "The relaxed crystal is itself among the listed phases, one built by analogy with a form of Ba₃AlP₃.", "No moments survive from a start with parallel spins.", "The band gap is direct, at Γ. The valence bands are as high at the zone-boundary point k = (1, 0, 0), to within 0.01 eV. Here k is in the reciprocal axes of the conventional cell.", "At its size, the gap in r²SCAN+rVV10 is typically 20 to 40% too narrow, by our tests, and can be under half the real one."], "on_the_method": {"known_error": "On compounds with a large volume per atom in our tests, it missed measured formation enthalpies by 0.06 eV per atom and volumes by 1.7% on average. Its competing phases and elements may have used any of our builds. Put on one zero, their energies agreed within 0.13 meV per atom in nine of ten, but about one magnetic run in fifty ended in another state."}}, "run_times": {"relaxation_and_ground_state": ["The learned potential PET-MAD, first guess at the structure, which DFT may not use (28 atoms): 12 s on 4 vCPUs (AMD EPYC).", "r²SCAN+rVV10 single point, 2 runs (28 atoms): 25 s (12 k-points, spin-polarised) and 26 s (48 k-points) on 16 vCPUs (Intel Xeon).", "r²SCAN+rVV10 relaxation (28 atoms, 24 k-points, 6 steps): 36 s on 16 vCPUs (Intel Xeon).", "r²SCAN+rVV10 single point with band energies, 2 runs (28 atoms, 45 k-points): 17 s (bands at 8 k-points) and 20 s (bands at 49 k-points) on 16 vCPUs.", "Together these used 34 vCPU-minutes."]}}